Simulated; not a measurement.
{"formula": "CdPuF6", "space_group": "Fm-3m", "property": "refractive index and optical absorption", "method": {"name": "r²SCAN by independent particles, moved to HSE06's gap, without excitons, local fields, phonons or spin–orbit coupling", "program": "dft", "known_error": "We have no test on magnets, and in our tests on 54 other crystals with direct gaps over 1.2 eV, it missed the refractive index measured below the gap by 3% on average."}, "notes": ["Spin–orbit coupling, which is left out, splits a partly filled f shell, and may change the gap and this spectrum markedly.", "The onsets share the error of HSE06's gap. We have no test on such magnets, and in our tests on four magnetic dioxides of actinides HSE06 missed the measured gap by 0.3 eV on average.", "The remaining notes are on the crystal's structure and ground state.", "A partly filled 5f shell has several states in r²SCAN, and a calculation can end in one that is up to 0.1 eV per atom above the lowest, with another gap and another ranking of the magnetic orders.", "r²SCAN puts the filled 5f levels of plutonium too high and the empty ones too low, so the real gap may be much wider than r²SCAN's, as it was by 1.5 to 2 eV in our tests of three dioxides.", "With spin–orbit coupling a gap in r²SCAN is usually too narrow, so it needn't be nearer the real one than the gap without.", "r²SCAN can choose the wrong magnetic order, or give one to a crystal that really has none."], "caution": "Some of these results are doubtful; see the notes after them.", "values": {"refractive_index_at_long_wavelengths": 1.43, "electronic_permittivity": 2.03, "refractive_index_at_589_nm": 1.44, "abbe_number": 67, "onset_of_direct_absorption_at_1_per_μm_eV": 6.92, "onset_above_band_gap_eV": 2.95, "onset_of_direct_absorption_at_10_per_μm_eV": 7.08, "direct_absorption_at_589_nm_per_μm": 0, "efficiency_of_an_ideal_solar_cell_0.5_μm_thick_by_direct_absorption_percent": 0.0}, "structure": {"cell": {"a": 8.727}, "sites": [["Cd", "4a", 0, 0, 0], ["Pu", "4b", 0.5, 0.5, 0.5], ["F", "24e", 0.2539, 0, 0]], "relaxed_in": "r²SCAN", "starting_structure": "a calculated one from the Open Quantum Materials Database"}, "ground_state": {"method": "r²SCAN", "program": "dft", "energy_above_hull_meV_per_atom": 103, "magnetic_order": "antiferromagnetic"}, "notes_on_the_results": {"notes": ["Every transition is moved up by 2.84 eV, which makes the least direct gap 3.96 eV, as in HSE06. That is also its band gap.", "The transition across r²SCAN's least direct gap is forbidden or nearly so: its Kane energy 2|p|²/m is under 0.01 eV. No transition at that point up to 3.0 eV higher has a mean Kane energy of 1 eV.", "Direct absorption that is under 1 per μm, but can still matter in a thick piece, begins at the least direct gap of 3.96 eV.", "The polarisations' onsets lie close together: their spread, from where one reaches 1 per μm to where all do, is 0.01 eV.", "Up to 11 eV, the mean ε₂, smoothed by 0.1 eV, has peaks of 1.2 at 7.6 eV, 0.71 at 8.6 eV, 1.8 at 9.4 eV and 2.8 at 10.0 eV.", "The shift exceeds the gap that it corrects, so the strength of the absorption near the edge is uncertain. Where that absorption is strong, the index is uncertain too, even at long wavelengths. In a magnet one shift for all transitions is crude, and those within an ion's own shell, which colour many such crystals, are missing. With Pu, spin–orbit coupling could lower the edge by anything from almost nothing to about 1.2 eV, and no value from this spectrum is corrected for that. If p, d or f levels of Pu form a band edge, spin–orbit coupling mixes them, which can brighten a weak or forbidden transition, though not one that parity forbids. r²SCAN misplaces the f levels of Pu, so the transitions from or to them are unreliable.", "The remaining notes are on the crystal's structure and ground state.", "The ground state's moments on plutonium are the spins alone, without the orbital moments that spin–orbit coupling brings. The real moments on plutonium, and their order, may be quite different, or they may vanish."]}, "run_times": {"this_property": ["HSE06 single point, 2 runs (16 atoms, 32 k-points, spin-polarised): 99 s to 2.3 min each on 16 vCPUs (Intel Xeon).", "PBEsol+U single point, 2 runs (16 atoms, 8 k-points, spin-polarised): 10 to 12 s each on 4 vCPUs (Intel Xeon).", "PBEsol+U search for the lowest filling of the orbitals (16 atoms, 8 k-points, spin-polarised, light settings): 44 s on 4 vCPUs (Intel Xeon).", "r²SCAN single point with independent-particle optics, 2 runs (16 atoms, 108 k-points, spin-polarised): 60 s (1 k-point for the optics, 47 empty bands) and 17 min (88 empty bands, k·p interpolation between the k-points) on 4 vCPUs (Intel Xeon).", "Together these used 2.3 vCPU-hours."]}}